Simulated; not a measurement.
{"formula": "Hf5TiIn6", "space_group": "Immm", "property": "relaxed structure and formation energy", "method": {"name": "r²SCAN", "program": "dft", "known_error": "On alloys and other crystals with few anions or none in our tests, it missed measured formation enthalpies by 0.05 eV per atom and volumes by 1.5% on average. Its competing phases and elements may have used any of our builds. Put on one zero, their energies agreed within 0.13 meV per atom in nine of ten, but about one magnetic run in fifty ended in another state."}, "notes": ["A learned potential took the relaxation's first steps, and DFT finished it. No distortion of lower symmetry was looked for, except any that an order of spins or orbitals brings, so the crystal may be unstable against one.", "The values with spin–orbit coupling rest on a further run, with no atom moved and the spins started along c. All the others leave it out.", "The hull is built from a list of measured and predicted phases of these elements, in the same method. Most of those were relaxed by a learned potential and then loosely by DFT, which in a few left the potential's cell as it was.", "In our tests the cohesive energies of 22 transition metals missed by 0.4 eV per atom on average, and a compound carries its elements' errors in proportion.", "The states at the Fermi level are averaged over about 0.1 eV.", "A label such as Hf1 counts that element's sites, in the structure's order.", "The formation energy is relative to hcp Hf, ω-Ti (lower in r²SCAN than its usual form) and tetragonal In.", "Our list of phases has no other structure of this formula, so none was compared.", "r²SCAN can give a metal moments that are too large, or that the real one lacks, and can choose the wrong order."], "structure": {"cell": {"a": 4.354, "b": 8.854, "c": 13.068}, "sites": [["Hf", "2a", 0, 0, 0], ["Hf", "4i", 0, 0, 0.3358], ["Hf", "4j", 0.5, 0, 0.1666], ["Ti", "2d", 0.5, 0, 0.5], ["In", "4h", 0, 0.2472, 0.5], ["In", "8l", 0, 0.2515, 0.1655]], "relaxed_in": "r²SCAN", "before_relaxation": {"source": "a calculated one from the Alexandria database", "space_group": "Immm", "cell": {"a": 4.386, "b": 8.858, "c": 13.145}, "sites": [["Hf", "2a", 0, 0, 0], ["Hf", "4i", 0, 0, 0.3357], ["Hf", "4j", 0.5, 0, 0.1665], ["Ti", "2d", 0.5, 0, 0.5], ["In", "4h", 0, 0.2463, 0.5], ["In", "8l", 0, 0.2519, 0.1655]]}}, "values": {"formation_energy_eV_per_atom": -0.255, "energy_above_hull_meV_per_atom": 4, "cohesive_energy_eV_per_atom": 4.5, "band_gap_eV": 0.0, "states_at_fermi_level_per_eV_per_atom": 0.59, "unenhanced_sommerfeld_coefficient_mJ_per_K2_per_mol_of_atoms": 1.38, "density_g_per_cm3": 10.74, "volume_Å3_per_atom": 20.99, "magnetic_order": "antiferromagnetic", "kind_of_order_is_decided_in_this_method": true, "net_moment_μB_per_formula_unit": 0.0, "formation_energy_with_spin_orbit_eV_per_atom": -0.257, "band_gap_with_spin_orbit_eV": 0.0, "states_at_fermi_level_with_spin_orbit_per_eV_per_atom": 0.59, "dimensions_of_bonding": 3, "is_polar": false, "nearest_neighbours_Å": {"Hf–In": 3.06, "Hf–Ti": 3.06, "In–In": 3.07, "Hf–Hf": 3.08}, "neighbours": {"Hf1": "4 Hf at 3.08 Å and 8 In (4 at 3.10 and 4 at 3.12 Å) [cuboctahedron]", "Hf2": "2 Ti at 3.06 Å, 8 In (2 at 3.06, 4 at 3.09 and 2 at 3.15 Å) and 2 Hf at 3.10 Å [cuboctahedron]", "Hf3": "4 Hf (2 at 3.08 and 2 at 3.10 Å) and 8 In (6 at 3.11 and 2 at 3.12 Å) [cuboctahedron]", "Ti": "4 Hf at 3.06 Å and 8 In at 3.09 Å [cuboctahedron]", "In1": "6 Hf (2 at 3.06 and 4 at 3.12 Å), 4 In at 3.07 Å and 2 Ti at 3.09 Å [cuboctahedron]", "In2": "4 In (2 at 3.07 and 2 at 3.10 Å), 1 Ti at 3.09 Å and 7 Hf at 3.09 to 3.15 Å [cuboctahedron]"}, "lowest_mixture_of_other_formulas": [{"formula": "HfIn", "space_group": "P4/mmm", "share_of_atoms": 0.833, "formation_energy_eV_per_atom": -0.257, "structure_is_by_analogy": true}, {"formula": "TiIn", "space_group": "P4/mmm", "share_of_atoms": 0.167, "formation_energy_eV_per_atom": -0.263, "structure_is_from": "the Materials Project"}], "energy_above_that_mixture_meV_per_atom": 4}, "run_times": {"relaxation_and_ground_state": ["The learned potential PET-MAD, first guess at the structure, which DFT may not use (12 atoms): 14 s on 4 vCPUs (AMD EPYC).", "r²SCAN single point, 6 runs (12 atoms): from 14 s (135 k-points, light settings) to 51 s (135 k-points, spin-polarised, light settings) on 4 vCPUs (AMD EPYC), summing to 3.6 min.", "r²SCAN single point, 4 runs (spin-polarised): from 22 s (12 atoms, 192 k-points, light settings) to 49 s (24 atoms, 200 k-points) on 16 vCPUs (AMD EPYC), summing to 2.3 min.", "r²SCAN relaxation, 3 runs (spin-polarised, 4 steps): from 23 s (12 atoms, 144 k-points) to 83 s (24 atoms, 200 k-points) on 16 vCPUs (AMD EPYC), summing to 2.8 min.", "r²SCAN single point, 2 runs (24 atoms, spin-polarised, light settings): 3.9 min (80 k-points) and 4.1 min (96 k-points) on 16 vCPUs (AMD EPYC).", "r²SCAN single point with band energies (24 atoms, 200 k-points, bands at 108 k-points, spin-polarised): 2.0 min on 16 vCPUs (AMD EPYC).", "r²SCAN single point with density of states (24 atoms, 48 k-points, 384-point k-mesh for the density of states, spin-polarised): 62 s on 16 vCPUs (AMD EPYC).", "r²SCAN+SOC single point with density of states (24 atoms, 48 k-points, 384-point k-mesh for the density of states): 5.0 min on 16 vCPUs (AMD EPYC).", "Together these used 5.9 vCPU-hours."]}}